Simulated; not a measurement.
{"formula": "Cd5SeS4", "space_group": "R3m", "property": "a calculation that gave no result", "of": {"calculation": "a switching path"}, "method": {"name": "a switching path, for the crystal as relaxed in r²SCAN+rVV10", "program": "The DFT code for the ground state"}, "notes": ["The remaining notes are on the crystal's structure and ground state.", "The gap in r²SCAN+rVV10 is typically 20 to 30% too narrow, by our tests."], "structure": {"cell": {"a": 4.171, "c": 51.13}, "sites": [["Cd", "3a", 0, 0, 0], ["Cd", "3a", 0, 0, 0.1965], ["Cd", "3a", 0, 0, 0.3987], ["Cd", "3a", 0, 0, 0.5955], ["Cd", "3a", 0, 0, 0.7976], ["Se", "3a", 0, 0, 0.6471], ["S", "3a", 0, 0, 0.0494], ["S", "3a", 0, 0, 0.2461], ["S", "3a", 0, 0, 0.4483], ["S", "3a", 0, 0, 0.8472]], "relaxed_in": "r²SCAN+rVV10", "starting_structure": "a calculated one from the Alexandria database"}, "ground_state": {"method": "r²SCAN+rVV10", "program": "dft", "energy_above_hull_meV_per_atom": 7, "magnetic_order": "none"}, "notes_on_the_results": {"notes": ["The polarisation would be the change from a reference, a non-polar structure halfway to the reversed crystal, and each one that DFT was given couldn't be relaxed, or changed too far as it relaxed. The search found only far references, which take a large shear, or a shift of over 1.2 Å for some atom or 0.56 Å as a root mean square. A real crystal may well not switch by so long a route. Of four far references that were found, DFT was given only the one that a learned potential, PET-OMat, chose after relaxing each itself. No value here is the potential's."]}, "run_times": {"this_calculation": ["The learned potential PET-OMat, screening of polarisation-switching paths (10 atoms, 4 paths): 23 s on 4 vCPUs (AMD EPYC).", "r²SCAN+rVV10 relaxation, 3 runs (10 atoms): from 25 s (48 k-points, 25 steps) to 45 s (378 k-points, 9 steps) on 16 vCPUs, summing to 1.9 min.", "r²SCAN+rVV10 single point (10 atoms, 378 k-points): 35 s on 16 vCPUs (Intel Xeon).", "Together these used 40 vCPU-minutes."]}}